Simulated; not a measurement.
{"formula": "Y3CuSiS7", "space_group": "P6_3", "property": "Seebeck coefficient against doping and temperature", "of": {"carriers": "electrons"}, "method": {"name": "Boltzmann equation at a constant relaxation time, on HSE06's bands with spin–orbit coupling, as our own script fitted them to its levels and r²SCAN's", "program": "The DFT code and BoltzTraP2 26.3.1", "known_error": "In our only tests with gaps over 1 eV in r²SCAN, on three oxides and TiCoSb, whose gaps reach 2.2 eV, it fell short of all 14 measured coefficients, typically by a third. Our checks add no k-points between the lines that a note describes, so a value can occasionally be off by several times what they show, above all where many bands cross near an edge, as in a supercell."}, "notes": ["Each mass is that of one parabolic band with as many electrons and the same conductivity or Seebeck coefficient.", "The values without an axis are for grains of all orientations side by side.", "While one sign of carrier conducts, the coefficient depends on how the relaxation time changes with energy, and not on its length. The second set of values has scattering in proportion to the density of states, which in doped crystals missed measurements by more, nearly always falling short, and sometimes had the wrong sign.", "The highest power factor is sought among the dopings of 10¹⁷ to 10²¹ per cm³ that give the coefficient the carriers' own sign, and leave the Fermi level within 0.5 eV of the gap.", "Doping only moves the Fermi level in the static crystal's bands, which is crude at 10²¹ per cm³. Phonon drag and polarons are left out, and whether the crystal can be so doped or so heated isn't calculated.", "The remaining notes are on the crystal's structure and ground state.", "r²SCAN puts Cu's and Ag's filled d levels too high, so such a compound's gap is typically 0.6 to 1.1 eV too narrow, and can close."], "structure": {"cell": {"a": 9.887, "c": 5.704}, "sites": [["Y", "6c", 0.1291, 0.3574, 0], ["Cu", "2a", 0, 0, 0.4558], ["Si", "2b", "1/3", "2/3", 0.5892], ["S", "2b", "1/3", "2/3", 0.2209], ["S", "6c", 0.0941, 0.2565, 0.4713], ["S", "6c", 0.1072, 0.5835, 0.7375]], "relaxed_in": "r²SCAN", "starting_structure": "a calculated one from the Materials Project"}, "values": {"net_doping_per_cm3": [1e+18, 1e+19, 1e+20, 1e+21], "seebeck_coefficient_microvolt_per_K": {"300 K": [-520, -324, -144, -19], "600 K": [-601, -403, -210, -39], "900 K": [-640, -442, -245, -59]}, "seebeck_coefficient_with_scattering_by_density_of_states_microvolt_per_K": {"300 K": [-467, -272, -104, -21], "600 K": [-566, -369, -184, -41], "900 K": [-618, -420, -228, -54]}, "seebeck_coefficient_by_axis_microvolt_per_K": {"a": {"300 K": [-511, -315, -134, -12], "600 K": [-588, -390, -196, -27], "900 K": [-625, -427, -230, -46]}, "c": {"300 K": [-532, -336, -158, -24], "600 K": [-617, -419, -225, -48], "900 K": [-655, -456, -259, -68]}}, "conductivity_over_relaxation_time_1e18_per_ohm_m_s": {"300 K": [0.034, 0.34, 3.2, 22], "600 K": [0.03, 0.3, 2.8, 21], "900 K": [0.027, 0.27, 2.6, 20]}, "conductivity_over_relaxation_time_by_axis_1e18_per_ohm_m_s": {"a": {"300 K": [0.03, 0.3, 2.7, 14], "600 K": [0.024, 0.24, 2.2, 13], "900 K": [0.02, 0.2, 1.9, 12]}, "c": {"300 K": [0.041, 0.41, 4.1, 37], "600 K": [0.041, 0.41, 4.1, 37], "900 K": [0.04, 0.4, 3.9, 35]}}, "fermi_level_above_the_conduction_band_bottom_eV": {"300 K": [-0.09, -0.03, 0.05, 0.29], "600 K": [-0.24, -0.12, 0.01, 0.29], "900 K": [-0.41, -0.23, -0.04, 0.28]}, "conductivity_mass_in_electron_masses": {"300 K": [0.83, 0.84, 0.89, 1.3], "600 K": [0.95, 0.95, 0.99, 1.3], "900 K": [1.1, 1.1, 1.1, 1.4]}, "seebeck_mass_in_electron_masses": {"300 K": [1.2, 1.2, 1.2, 0.62], "600 K": [1.2, 1.2, 1.1, 0.65], "900 K": [1.0, 1.0, 1.0, 0.67]}, "highest_power_factor_over_relaxation_time_1e10_W_per_m_K2_s": {"300 K": 6.6, "600 K": 13, "900 K": 18}, "doping_at_that_power_factor_per_cm3": {"300 K": 1e+20, "600 K": 2e+20, "900 K": 2e+20}, "seebeck_coefficient_at_that_power_factor_microvolt_per_K": {"300 K": -147, "600 K": -170, "900 K": -177}, "gap_of_these_bands_eV": 2.74}, "ground_state": {"method": "r²SCAN", "program": "dft", "energy_above_hull_meV_per_atom": 0, "magnetic_order": "none"}, "notes_on_the_results": {"notes": ["The bands are r²SCAN's, corrected by a fit to HSE06's own levels at 46 k-points. Near the edges the fit misses a point that is left out of it by about 11 meV, on average.", "The bands have a gap of 2.74 eV.", "Within 0.3 eV of their bottom, the conduction bands have minima at K (2 valleys). Valleys with a barrier of under 15 meV between them count as one. Where two bands cross, the interpolation can make the crossing look like a valley.", "The sums count the calculated bands' states within 1.2 eV of the band edges, with BoltzTraP2's limit on the Fermi function's argument (fd._FD_XMAX) set to 60. For the second set, our script finds the mean squared velocity at each energy in bins of 0.005 meV, on up to eight randomly shifted k-meshes.", "BoltzTraP2 interpolated the bands from 314 k-points that symmetry leaves distinct, and misses further points near the edges by about 3 meV. The crystal's lattice planes lie up to 8.6 Å apart, so each k-point near a band edge was put on a line of 16 across the zone, at right angles to those planes. As a check, the sums were repeated with lines of half as many, with other random shifts. That changes the given tables of Seebeck coefficients and conductivities by 1% or less, with a coefficient's size taken as at least 86 μV/K and at most 500."]}, "run_times": {"this_property": ["r²SCAN+SOC single point with band energies, 5 runs (24 atoms, 36 k-points): from 21 s (bands at 3 k-points) to 80 s (bands at 41 k-points) on 16 vCPUs (AMD EPYC), summing to 4.0 min.", "Gaussian-process model of a hybrid's correction to the bands, 4 runs: 2 to 3 s each on 4 vCPUs (AMD EPYC), summing to 9 s.", "HSE06+SOC single point with band energies, 7 runs (24 atoms, 12 k-points, bands at 6 k-points, light settings): 3.4 to 4.8 min each on 32 vCPUs (AMD EPYC), summing to 30 min.", "r²SCAN+SOC single point with band energies, 4 runs (24 atoms, 36 k-points): from 3.1 min (bands at 64 k-points) to 5.3 min (bands at 65 k-points) on 16 vCPUs (Intel Xeon), summing to 17 min.", "BoltzTraP2, band interpolation and Boltzmann transport, 2 runs (24 atoms, 34 bands): 18 s (113 irreducible k-points) and 24 s (314 irreducible k-points) on 4 vCPUs (AMD EPYC).", "BoltzTraP2, band interpolation and search for valleys (24 atoms, 34 bands, 62 irreducible k-points): 3 s on 4 vCPUs (AMD EPYC).", "Together these used 22 vCPU-hours."]}}